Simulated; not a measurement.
{"formula": "Li4Sm3YSe8", "space_group": "R-3m", "property": "refractive index and optical absorption", "method": {"name": "r²SCAN by independent particles, moved to HSE06's gap, without excitons, local fields, phonons or spin–orbit coupling", "program": "our DFT code", "known_error": "We have no test with 4f electrons held in the core, and in our tests on 54 other crystals with direct gaps over 1.2 eV, it missed the refractive index measured below the gap by 3% on average."}, "notes": ["The 4f electrons of Sm are held in the core, so every transition from or to them is missing, and the real crystal can absorb light below these onsets.", "The onsets share the error of HSE06's gap. In our tests on six semiconductors with 4f electrons in the core, HSE06's gap was narrower than the measured one, mostly an edge of absorption, by 0.35 eV on average and by up to 0.6.", "The remaining notes are on the crystal's structure and ground state.", "Sm is calculated as trivalent, with its 4f electrons held in the core, so their moment and levels are left out. Its PAW file is pslibrary's, regenerated with an added f projector that was set by agreement with VASP.", "Sm's empty 4f level may really lie below the conduction band, and narrow the gap.", "The gap in r²SCAN is typically 20 to 30% too narrow, by our tests."], "values": {"refractive_index_at_long_wavelengths": 2.49, "electronic_permittivity": 6.2, "refractive_index_at_589_nm": 2.68, "refractive_index_at_589_nm_by_polarisation": {"across c": 2.73, "along c": 2.58}, "birefringence_at_long_wavelengths": 0.108, "birefringence_at_589_nm": 0.146, "abbe_number": null, "onset_of_direct_absorption_at_1_per_μm_eV": 3.24, "onset_above_band_gap_eV": 1.03, "onset_of_direct_absorption_at_10_per_μm_eV": 3.32, "direct_absorption_at_589_nm_per_μm": 0, "efficiency_of_an_ideal_solar_cell_0.5_μm_thick_by_direct_absorption_percent": 2.5}, "structure": {"cell": {"a": 8.246, "c": 19.537}, "sites": [["Li", "3a", 0, 0, 0], ["Li", "9e", 0.5, 0, 0], ["Sm", "9d", 0.5, 0, 0.5], ["Y", "3b", 0, 0, 0.5], ["Se", "6c", 0, 0, 0.252], ["Se", "18h", 0.1645, 0.8355, 0.5847]], "relaxed_in": "r²SCAN", "starting_structure": "a calculated one from the Alexandria database"}, "ground_state": {"method": "r²SCAN", "program": "our DFT code", "energy_above_hull_meV_per_atom": 1, "magnetic_order_without_4f_moments": "none"}, "notes_on_the_results": {"notes": ["Every transition is moved up by 0.39 eV, which makes the least direct gap 2.22 eV, as in HSE06. That is also its band gap. The calculated cell is nearly 4 copies of a smaller one, whose bands it folds together, so the least direct gap here may be an indirect gap of that smaller cell.", "The transition across r²SCAN's least direct gap, at Γ in this cell's folded zone, is forbidden or nearly so: its Kane energy 2|p|²/m is under 0.01 eV. The first transition at that point whose mean Kane energy is 1 eV or more lies 1.07 eV higher.", "Direct absorption that is under 1 per μm, but can still matter in a thick piece, begins at the least direct gap of 2.22 eV.", "The polarisations' onsets lie close together: their spread, from where one reaches 1 per μm to where all do, is 0.01 eV.", "Up to 9 eV, the mean ε₂, smoothed by 0.1 eV, has peaks of 11 at 3.9 eV and 11 at 6.1 eV.", "The mean index rises by 0.1812 from 656 to 486 nm, for an Abbe number of 9.3, which doesn't count, since the crystal absorbs at or near those wavelengths.", "Sunlight (AM1.5G) offers 10.3 mA/cm² above the band gap of 2.22 eV, of which a film 500 nm thick on a mirror, with no reflection at its front, absorbs 1.4. With only the radiative loss of a perfect absorber with that gap, a film's efficiency would be 2.5%."]}, "run_times": {"this_property": ["Our DFT code, HSE06 single point with band energies (16 atoms, 3×3×3 k-mesh, bands at 2 k-points): 2.0 min on 16 vCPUs (Intel Xeon).", "Our DFT code, r²SCAN single point with independent-particle optics (16 atoms, 50 k-points, 183 bands, k·p interpolation between the k-points): 1.9 min on 4 vCPUs (Intel Xeon).", "Our DFT code, r²SCAN single point with independent-particle optics (16 atoms, 50 k-points, 1 k-point for the optics, 48 empty bands): 27 s on 4 vCPUs (Intel Xeon).", "Together these used 41 vCPU-minutes."]}}